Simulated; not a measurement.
{"formula": "Ba2RhAu", "space_group": "P2_1/m", "property": "electric field gradients and quadrupole couplings", "method": {"name": "r²SCAN", "program": "dft", "known_error": "These runs use's own PAW data, which differ from the ground state's."}, "notes": ["The gradients are for atoms at rest. Vzz is the tensor's principal value of largest size. A coupling is the size of eQVzz/h, for the isotope's tabulated quadrupole moment Q (Stone, IAEA, INDC(NDS)-0833, 2021). A site's number counts its element's sites in the structure's order.", "Spin–orbit coupling is left out, which can move the gradients at and beside Au. In our tests it moved some heavy elements' by next to nothing, and Bi's in Bi₂Se₃ by over half."], "caution": "Some of these results are doubtful; see the notes after them.", "structure": {"cell": {"a": 6.456, "b": 4.548, "c": 8.998, "beta": 111.62}, "sites": [["Ba", "2e", 0.1935, 0.25, 0.4191], ["Ba", "2e", 0.7199, 0.25, 0.942], ["Rh", "2e", 0.1522, 0.25, 0.7812], ["Au", "2e", 0.6387, 0.25, 0.2865]], "relaxed_in": "r²SCAN", "starting_structure": "a calculated one from the Alexandria database"}, "values": {"sites": {"Ba1": {"Vzz_1e21_V_per_m2": -4.42, "asymmetry": 0.43, "isotope": "137Ba", "quadrupole_coupling_size_MHz": 25.2, "highest_NQR_line_MHz": 13.0}, "Ba2": {"Vzz_1e21_V_per_m2": -4.85, "asymmetry": 0.54, "isotope": "137Ba", "quadrupole_coupling_size_MHz": 27.7, "highest_NQR_line_MHz": 14.5}, "Rh": {"Vzz_1e21_V_per_m2": 5.72, "asymmetry": 0.13}, "Au": {"Vzz_1e21_V_per_m2": 25.6, "asymmetry": 0.56, "Vzz_axis": "at 90° to its shortest bond (to Rh)", "isotope": "197Au", "quadrupole_coupling_size_MHz": 339, "highest_NQR_line_MHz": 178}}}, "ground_state": {"method": "r²SCAN", "program": "dft", "energy_above_hull_meV_per_atom": 25, "magnetic_order": "none"}, "notes_on_the_results": {"notes": ["By Löwdin's projections in the DFT code, Au's d orbitals hold 9.69 electrons, and dxy + dx²−y² − (dxz + dyz)/2 − dz² is −0.01, with z along the axis of Vzz. These counts move charge from anions to cations, so they compare only between sites with like neighbours, and to about 0.03 electron. A positive imbalance makes Vzz more positive, but uneven p orbitals, which aren't counted, often outweigh it.", "The gradient at Au is less sure than the known error says. Those of linear gold(I) were 11 to 38% too small, and those of square-planar gold(III) up to 1.9 mm/s off, most of all where the measured one is near zero.", "At Ba1, Ba2 and Rh, a coarser mesh of k-points may change the gradient by up to a quarter, or by 0.04 × 10²¹ V/m² where it is small."]}, "run_times": {"this_property": ["r²SCAN single point with electric field gradients (8 atoms, 1,584 k-points): 43 s on 16 vCPUs (Intel Xeon).", "r²SCAN single point with electric field gradients on a coarser k-mesh as a check (8 atoms, 756 k-points): 96 s on 4 vCPUs (Intel Xeon).", "r²SCAN single point (8 atoms, 336 k-points): 12 s on 16 vCPUs (AMD EPYC).", "Together these used 21 vCPU-minutes."]}}